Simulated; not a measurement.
{"formula": "K2VTe3", "space_group": "P-1", "property": "magnetic ordering temperature, exchange couplings and magnons", "method": {"name": "r²SCAN linear response, with a classical Monte Carlo", "program": "The DFT code and UppASD 6.0.2"}, "notes": ["The spins are turned slightly, with all the electrons free to relax, and the energy is mapped on E = −Σ J e·e over pairs of unit vectors, so a positive J favours parallel spins.", "The Curie–Weiss temperature is much rougher than an ordering temperature, and can have the wrong sign where couplings compete.", "A coupling's neighbours are the number of such pairs that an atom of its first site has, on average.", "With the same couplings, quantum spins S would have mean-field and Curie–Weiss temperatures (S + 1)/S times as large as these classical ones.", "An element's sites are numbered as they come in the structure.", "The values leave out spin–orbit coupling.", "The remaining notes are on the crystal's structure and ground state.", "Without a U, the gap in r²SCAN+rVV10 of a compound with moments on an open d shell can be several times too narrow.", "r²SCAN+rVV10 can choose the wrong magnetic order, or give one to a crystal that really has none."], "caution": "Some of these results are doubtful; see the notes after them.", "structure": {"cell": {"a": 7.316, "b": 7.628, "c": 9.043, "alpha": 73.57, "beta": 70.87, "gamma": 69.73}, "sites": [["K", "2i", 0.0905, 0.1837, 0.1374], ["K", "2i", 0.3757, 0.5238, 0.3144], ["V", "2i", 0.3683, 0.0508, 0.6753], ["Te", "2i", 0.136, 0.3706, 0.7216], ["Te", "2i", 0.2763, 0.9169, 0.4842], ["Te", "2i", 0.3856, 0.8125, 0.9274]], "relaxed_in": "r²SCAN+rVV10", "starting_structure": "a calculated one from the Open Quantum Materials Database"}, "values": {"neel_temperature_K": null, "mean_field_temperature_K": null, "curie_weiss_temperature_K": -231, "model_keeps_the_order": true, "magnon_bandwidth_meV": null, "mean_spins_by_hirshfeld_partitioning_μB": {"V": 0.94}, "chief_couplings": [{"pair": "V–V", "distance_Å": 3.27, "neighbours": 1, "spins": "opposed", "J_meV": -54.7}, {"pair": "V–V", "distance_Å": 6.53, "neighbours": 1, "spins": "parallel", "J_meV": 0.35}, {"pair": "V–V", "distance_Å": 7.32, "neighbours": 3, "spins": "33% opposed", "J_meV": -0.6}, {"pair": "V–V", "distance_Å": 8.56, "neighbours": 1, "spins": "opposed", "J_meV": -1.6}]}, "ground_state": {"method": "r²SCAN+rVV10", "program": "dft", "energy_above_hull_meV_per_atom": 39, "magnetic_order": "antiferromagnetic"}, "notes_on_the_results": {"notes": ["The state that began with all its spins parallel has moments of quite other sizes, and lies 27 meV per spin above this order in r²SCAN+rVV10, which is far less than in the model. So its spins don't follow the model, and none of these values can be relied on.", "In this calculation it is an insulator. The moment on Te3 (0.10 μB) counts as induced, and not as a spin. Induced moments are by Hirshfeld's partitioning. The spins of V are given the atoms' own moments, by Hirshfeld's partitioning, since the DFT code's figure for the moment that turns with each is much smaller, or of the other sign. The magnons depend on that choice, and are rough.", "All of one atom's couplings add up to: V +55.9 meV. In such a sum each counts as positive where it favours this order. The model fades them out between 7 and 14 Å, and each sum is of the faded ones, though the chief couplings are given whole. In the model, parallel spins lie 58 meV per spin above this order, with the structure held.", "This order isn't quite stable in the model, but cooling it in UppASD finds nothing that is lower by a thousandth of its energy.", "In a classical Monte Carlo (UppASD) it is disordered even at a twenty-fifth of the 216 K of mean field, so no ordering temperature or magnons are given. Its couplings of over a twentieth of the strongest join the spins only into small groups.", "The response is on a k-mesh of 40 points, with a smearing of 0.05 eV.", "The remaining notes are on the crystal's structure and ground state.", "Against the structure on which the magnetic orders were first compared, the lowest one's relaxation strains the crystal by up to 1.5% and shifts atoms by up to 0.09 Å."]}, "run_times": {"this_property": ["r²SCAN single point (24 atoms, 24 k-points, spin-polarised, light settings): 17 s on 16 vCPUs (Intel Xeon).", "r²SCAN single point with exchange couplings (24 atoms, 40 k-points, spin-polarised): 5.0 min on 16 vCPUs (Intel Xeon).", "UppASD, classical Heisenberg Monte Carlo temperature scan with the model's ground state and spin waves (4 spins and 104 couplings per cell, supercells of some thousands of spins): 44 s on 2 vCPUs (AMD EPYC).", "Together these used 86 vCPU-minutes."]}}